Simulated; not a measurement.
{"series": "A surface atom takes a neighbour's end group (the atom's end groups: Cl₃; the atom's bonds to the solid: 1; the earlier steps: 2 × HCl; the group that moves: Cl)", "what_changes": "the surface and its site", "about": "These values are gathered from the members' own records, and the series may have further members that aren't given here. A pair of members is compared in the methods that have both. The methods disagree on it if two put it in opposite orders, each by more than any stated margin, and it's otherwise too close to tell if one is within that margin. Signs are counted likewise. A percentage is null where the mean size is within the margin. Agreement between methods doesn't show that they're right.", "quantities": [{"quantity": "the barrier from the lowest earlier minimum on the surface to the saddle, in eV", "methods_and_checks": ["Plane-wave PAW DFT on slabs in VASP 6.6.1, with no zero-point terms. A learned potential proposed the structures, r²SCAN+rVV10 converged them, and any other method is a single point on those. Against seven measured activation energies of eliminations from silanes, halodisilanes and germanes in the gas, r²SCAN+rVV10 with zero-point terms was off by 0.18 eV on average (8%), and missed our mark on the changes between like reactions (0.28 eV off, or about 100% of their mean size). On those molecules ωB97M-V (7%) and CCSD(T) (5%) met our marks. Taking SiF₂, SiCl₂, GeCl₂ or GeBr₂ out of a whole dimer on a perfect (100) terrace needed about twice the energy that their measured desorption temperatures imply (2.1 eV or 93% more, for an assumed prefactor of 10¹⁴ per second), which missed our mark, so a real face probably loses them by another route. These checks, and any counts of repeated searches, are from calculations in our DFT code, another code. The quickest 26 of 28 steps that were searched afresh in both codes had the same sort of outcome, though in one a search found only a part of the path. Their r²SCAN+rVV10 barriers and other energies differed by a mean 0.018 eV (under 2%), and by at most 0.05 eV but for two reaction energies (0.13 and 0.28 eV), whose searches probably found different products. The other 2 weren't compared. RPBE has no dispersion term, so can put a state that dispersion binds, as it does a large adsorbed molecule, far too high. The methods' agreement is therefore also counted without it. A value “on a cluster” is a hybrid's on the slab, corrected to the named method on a cluster that is cut from it, and so isn't independent of that hybrid's."], "members": [{"member": "Si₀.₅Ge₀.₅(100)-(2×1), with one Cl on each dimer atom; site 2; (*Si)GeCl₃", "note": "Its own record lists a doubt. Earlier steps left its group in a pit, and the value includes the relief of any strain there. Its layer is crowded, and the value includes that strain or its relief.", "r²SCAN+rVV10": 1.87, "HSE06-D3(BJ)": 1.92, "rev-vdW-DF2": 1.58, "RPBE": 0.77, "ωB97M-V on a cluster": 2.16}, {"member": "Si₀.₅Ge₀.₅(100)-(2×1), with one Cl on each dimer atom; site 3; (*Ge)GeCl₃", "note": "Its own record lists a doubt. Earlier steps left its group in a pit, and the value includes the relief of any strain there. Its layer is crowded, and the value includes that strain or its relief.", "r²SCAN+rVV10": 1.61, "HSE06-D3(BJ)": 1.73, "rev-vdW-DF2": 1.28, "RPBE": 0.46, "ωB97M-V on a cluster": 2.03}, {"member": "Si₀.₅Ge₀.₅(100)-(2×1), with one Cl on each dimer atom; site 4; (*Ge)SiCl₃", "note": "Its own record lists a doubt. Earlier steps left its group in a pit, and the value includes the relief of any strain there. Its layer is crowded, and the value includes that strain or its relief.", "r²SCAN+rVV10": 1.16, "HSE06-D3(BJ)": 1.23, "rev-vdW-DF2": 0.94, "RPBE": 0.5, "ωB97M-V on a cluster": 1.34}, {"member": "Si₀.₅Ge₀.₅(100)-(2×1), with one Cl on each dimer atom; site 5; (*Si)GeCl₃", "note": "Only a part of the step has a saddle. Earlier steps left its group in a pit, and the value includes the relief of any strain there. Its layer is crowded, and the value includes that strain or its relief."}, {"member": "Si₀.₅Ge₀.₅(100)-(2×1), with one Cl on each dimer atom; site 6; (*Si)SiCl₃", "note": "Its own record lists a doubt. Earlier steps left its group in a pit, and the value includes the relief of any strain there. Its layer is crowded, and the value includes that strain or its relief.", "r²SCAN+rVV10": 1.4, "HSE06-D3(BJ)": 1.42, "rev-vdW-DF2": 1.2, "RPBE": 0.75, "ωB97M-V on a cluster": 1.49}], "agreement": {"margin": 0.03, "all methods but RPBE and ωB97M-V on a cluster": {"on_each_member's_sign": {"agree": 4, "disagree": 0}, "on_each_pair's_order": {"agree": 6, "disagree": 0}}, "all methods": {"on_each_member's_sign": {"agree": 4, "disagree": 0}, "on_each_pair's_order": {"agree": 3, "disagree": 2, "too_close_to_tell": 1}}, "HSE06-D3(BJ) against r²SCAN+rVV10": {"on_each_member's_sign": {"agree": 4, "disagree": 0}, "on_each_pair's_order": {"agree": 6, "disagree": 0}, "mean_difference": 0.065, "mean_absolute_difference_as_percent_of_the_mean_size": 4.3, "mean_absolute_difference_in_changes_between_members_as_percent_of_their_mean_size": 13.7}, "rev-vdW-DF2 against r²SCAN+rVV10": {"on_each_member's_sign": {"agree": 4, "disagree": 0}, "on_each_pair's_order": {"agree": 6, "disagree": 0}, "mean_difference": -0.26, "mean_absolute_difference_as_percent_of_the_mean_size": 17.2, "mean_absolute_difference_in_changes_between_members_as_percent_of_their_mean_size": 19.7}, "RPBE against r²SCAN+rVV10": {"on_each_member's_sign": {"agree": 4, "disagree": 0}, "on_each_pair's_order": {"agree": 3, "disagree": 2, "too_close_to_tell": 1}, "mean_difference": -0.89, "mean_absolute_difference_as_percent_of_the_mean_size": 58.9, "mean_absolute_difference_in_changes_between_members_as_percent_of_their_mean_size": 82.9}, "ωB97M-V on a cluster against r²SCAN+rVV10": {"on_each_member's_sign": {"agree": 4, "disagree": 0}, "on_each_pair's_order": {"agree": 6, "disagree": 0}, "mean_difference": 0.245, "mean_absolute_difference_as_percent_of_the_mean_size": 16.2, "mean_absolute_difference_in_changes_between_members_as_percent_of_their_mean_size": 47.0}}}, {"quantity": "the largest rise on the whole way from the reactants to the products, any desorption included, in eV", "methods_and_checks": ["Plane-wave PAW DFT on slabs in VASP 6.6.1, with no zero-point terms. A learned potential proposed the structures, r²SCAN+rVV10 converged them, and any other method is a single point on those. Against seven measured activation energies of eliminations from silanes, halodisilanes and germanes in the gas, r²SCAN+rVV10 with zero-point terms was off by 0.18 eV on average (8%), and missed our mark on the changes between like reactions (0.28 eV off, or about 100% of their mean size). On those molecules ωB97M-V (7%) and CCSD(T) (5%) met our marks. Taking SiF₂, SiCl₂, GeCl₂ or GeBr₂ out of a whole dimer on a perfect (100) terrace needed about twice the energy that their measured desorption temperatures imply (2.1 eV or 93% more, for an assumed prefactor of 10¹⁴ per second), which missed our mark, so a real face probably loses them by another route. These checks, and any counts of repeated searches, are from calculations in our DFT code, another code. The quickest 26 of 28 steps that were searched afresh in both codes had the same sort of outcome, though in one a search found only a part of the path. Their r²SCAN+rVV10 barriers and other energies differed by a mean 0.018 eV (under 2%), and by at most 0.05 eV but for two reaction energies (0.13 and 0.28 eV), whose searches probably found different products. The other 2 weren't compared. RPBE has no dispersion term, so can put a state that dispersion binds, as it does a large adsorbed molecule, far too high. The methods' agreement is therefore also counted without it. A value “on a cluster” is a hybrid's on the slab, corrected to the named method on a cluster that is cut from it, and so isn't independent of that hybrid's."], "members": [{"member": "Si₀.₅Ge₀.₅(100)-(2×1), with one Cl on each dimer atom; site 2; (*Si)GeCl₃", "note": "Its own record lists a doubt. Earlier steps left its group in a pit, and the value includes the relief of any strain there. Its layer is crowded, and the value includes that strain or its relief.", "r²SCAN+rVV10": 1.95, "HSE06-D3(BJ)": 2.14, "rev-vdW-DF2": 1.77, "RPBE": 0.77, "ωB97M-V on a cluster": 2.16}, {"member": "Si₀.₅Ge₀.₅(100)-(2×1), with one Cl on each dimer atom; site 3; (*Ge)GeCl₃", "note": "Its own record lists a doubt. Earlier steps left its group in a pit, and the value includes the relief of any strain there. Its layer is crowded, and the value includes that strain or its relief. In r²SCAN+rVV10 its surface after the step lies 0.22 eV above the lowest product found, so a better way to the gas may need up to that much less.", "r²SCAN+rVV10": 1.96, "HSE06-D3(BJ)": 2.1, "rev-vdW-DF2": 1.75, "RPBE": 0.46, "ωB97M-V on a cluster": 2.04}, {"member": "Si₀.₅Ge₀.₅(100)-(2×1), with one Cl on each dimer atom; site 4; (*Ge)SiCl₃", "note": "Its own record lists a doubt. Earlier steps left its group in a pit, and the value includes the relief of any strain there. Its layer is crowded, and the value includes that strain or its relief.", "r²SCAN+rVV10": 1.16, "HSE06-D3(BJ)": 1.23, "rev-vdW-DF2": 0.94, "RPBE": 0.5, "ωB97M-V on a cluster": 1.34}, {"member": "Si₀.₅Ge₀.₅(100)-(2×1), with one Cl on each dimer atom; site 5; (*Si)GeCl₃", "note": "Its own record lists a doubt. Earlier steps left its group in a pit, and the value includes the relief of any strain there. Its layer is crowded, and the value includes that strain or its relief.", "r²SCAN+rVV10": 1.69, "HSE06-D3(BJ)": 1.9, "rev-vdW-DF2": 1.46, "RPBE": 0.16, "ωB97M-V on a cluster": 1.86}, {"member": "Si₀.₅Ge₀.₅(100)-(2×1), with one Cl on each dimer atom; site 6; (*Si)SiCl₃", "note": "Its own record lists a doubt. Earlier steps left its group in a pit, and the value includes the relief of any strain there. Its layer is crowded, and the value includes that strain or its relief.", "r²SCAN+rVV10": 1.4, "HSE06-D3(BJ)": 1.42, "rev-vdW-DF2": 1.2, "RPBE": 0.75, "ωB97M-V on a cluster": 1.49}], "agreement": {"margin": 0.03, "all methods but RPBE and ωB97M-V on a cluster": {"on_each_member's_sign": {"agree": 5, "disagree": 0}, "on_each_pair's_order": {"agree": 9, "disagree": 0, "too_close_to_tell": 1}}, "all methods": {"on_each_member's_sign": {"agree": 5, "disagree": 0}, "on_each_pair's_order": {"agree": 4, "disagree": 4, "too_close_to_tell": 2}}, "HSE06-D3(BJ) against r²SCAN+rVV10": {"on_each_member's_sign": {"agree": 5, "disagree": 0}, "on_each_pair's_order": {"agree": 9, "disagree": 0, "too_close_to_tell": 1}, "mean_difference": 0.126, "mean_absolute_difference_as_percent_of_the_mean_size": 7.7, "mean_absolute_difference_in_changes_between_members_as_percent_of_their_mean_size": 23.3}, "rev-vdW-DF2 against r²SCAN+rVV10": {"on_each_member's_sign": {"agree": 5, "disagree": 0}, "on_each_pair's_order": {"agree": 9, "disagree": 0, "too_close_to_tell": 1}, "mean_difference": -0.208, "mean_absolute_difference_as_percent_of_the_mean_size": 12.7, "mean_absolute_difference_in_changes_between_members_as_percent_of_their_mean_size": 5.6}, "RPBE against r²SCAN+rVV10": {"on_each_member's_sign": {"agree": 5, "disagree": 0}, "on_each_pair's_order": {"agree": 4, "disagree": 4, "too_close_to_tell": 2}, "mean_difference": -1.1, "mean_absolute_difference_as_percent_of_the_mean_size": 67.6, "mean_absolute_difference_in_changes_between_members_as_percent_of_their_mean_size": 120.9}, "ωB97M-V on a cluster against r²SCAN+rVV10": {"on_each_member's_sign": {"agree": 5, "disagree": 0}, "on_each_pair's_order": {"agree": 9, "disagree": 0, "too_close_to_tell": 1}, "mean_difference": 0.146, "mean_absolute_difference_as_percent_of_the_mean_size": 8.9, "mean_absolute_difference_in_changes_between_members_as_percent_of_their_mean_size": 16.3}}}, {"quantity": "the reaction energy, in eV", "methods_and_checks": ["Plane-wave PAW DFT on slabs in VASP 6.6.1, with no zero-point terms. A learned potential proposed the structures, r²SCAN+rVV10 converged them, and any other method is a single point on those. Against seven measured activation energies of eliminations from silanes, halodisilanes and germanes in the gas, r²SCAN+rVV10 with zero-point terms was off by 0.18 eV on average (8%), and missed our mark on the changes between like reactions (0.28 eV off, or about 100% of their mean size). On those molecules ωB97M-V (7%) and CCSD(T) (5%) met our marks. Taking SiF₂, SiCl₂, GeCl₂ or GeBr₂ out of a whole dimer on a perfect (100) terrace needed about twice the energy that their measured desorption temperatures imply (2.1 eV or 93% more, for an assumed prefactor of 10¹⁴ per second), which missed our mark, so a real face probably loses them by another route. These checks, and any counts of repeated searches, are from calculations in our DFT code, another code. The quickest 26 of 28 steps that were searched afresh in both codes had the same sort of outcome, though in one a search found only a part of the path. Their r²SCAN+rVV10 barriers and other energies differed by a mean 0.018 eV (under 2%), and by at most 0.05 eV but for two reaction energies (0.13 and 0.28 eV), whose searches probably found different products. The other 2 weren't compared. RPBE has no dispersion term, so can put a state that dispersion binds, as it does a large adsorbed molecule, far too high. The methods' agreement is therefore also counted without it. A value “on a cluster” is a hybrid's on the slab, corrected to the named method on a cluster that is cut from it, and so isn't independent of that hybrid's."], "members": [{"member": "Si₀.₅Ge₀.₅(100)-(2×1), with one Cl on each dimer atom; site 2; (*Si)GeCl₃", "note": "Its own record lists a doubt. Earlier steps left its group in a pit, and the value includes the relief of any strain there. Its layer is crowded, and the value includes that strain or its relief.", "r²SCAN+rVV10": 1.95, "HSE06-D3(BJ)": 2.14, "rev-vdW-DF2": 1.77, "RPBE": -0.16, "ωB97M-V on a cluster": 2.08}, {"member": "Si₀.₅Ge₀.₅(100)-(2×1), with one Cl on each dimer atom; site 3; (*Ge)GeCl₃", "note": "Its own record lists a doubt. Earlier steps left its group in a pit, and the value includes the relief of any strain there. Its layer is crowded, and the value includes that strain or its relief. It's to the lowest product found. The path's own is +1.96 eV in r²SCAN+rVV10.", "r²SCAN+rVV10": 1.74, "HSE06-D3(BJ)": 1.93, "rev-vdW-DF2": 1.51, "RPBE": -0.39}, {"member": "Si₀.₅Ge₀.₅(100)-(2×1), with one Cl on each dimer atom; site 4; (*Ge)SiCl₃", "note": "Its own record lists a doubt. Earlier steps left its group in a pit, and the value includes the relief of any strain there. Its layer is crowded, and the value includes that strain or its relief. It's to the lowest product found. The path's own is +0.75 eV in r²SCAN+rVV10.", "r²SCAN+rVV10": 0.51, "HSE06-D3(BJ)": 0.79, "rev-vdW-DF2": 0.33, "RPBE": -1.48}, {"member": "Si₀.₅Ge₀.₅(100)-(2×1), with one Cl on each dimer atom; site 5; (*Si)GeCl₃", "note": "Its own record lists a doubt. Earlier steps left its group in a pit, and the value includes the relief of any strain there. Its layer is crowded, and the value includes that strain or its relief.", "r²SCAN+rVV10": 1.69, "HSE06-D3(BJ)": 1.9, "rev-vdW-DF2": 1.46, "RPBE": -0.46, "ωB97M-V on a cluster": 1.86}, {"member": "Si₀.₅Ge₀.₅(100)-(2×1), with one Cl on each dimer atom; site 6; (*Si)SiCl₃", "note": "Its own record lists a doubt. Earlier steps left its group in a pit, and the value includes the relief of any strain there. Its layer is crowded, and the value includes that strain or its relief.", "r²SCAN+rVV10": 0.7, "HSE06-D3(BJ)": 0.98, "rev-vdW-DF2": 0.56, "RPBE": -1.3, "ωB97M-V on a cluster": 0.84}], "agreement": {"margin": 0.03, "all methods but RPBE and ωB97M-V on a cluster": {"on_each_member's_sign": {"agree": 5, "disagree": 0}, "on_each_pair's_order": {"agree": 9, "disagree": 0, "too_close_to_tell": 1}}, "all methods": {"on_each_member's_sign": {"agree": 0, "disagree": 5}, "on_each_pair's_order": {"agree": 9, "disagree": 0, "too_close_to_tell": 1}}, "HSE06-D3(BJ) against r²SCAN+rVV10": {"on_each_member's_sign": {"agree": 5, "disagree": 0}, "on_each_pair's_order": {"agree": 9, "disagree": 0, "too_close_to_tell": 1}, "mean_difference": 0.23, "mean_absolute_difference_as_percent_of_the_mean_size": 17.5, "mean_absolute_difference_in_changes_between_members_as_percent_of_their_mean_size": 6.9}, "rev-vdW-DF2 against r²SCAN+rVV10": {"on_each_member's_sign": {"agree": 5, "disagree": 0}, "on_each_pair's_order": {"agree": 10, "disagree": 0}, "mean_difference": -0.192, "mean_absolute_difference_as_percent_of_the_mean_size": 14.6, "mean_absolute_difference_in_changes_between_members_as_percent_of_their_mean_size": 5.9}, "RPBE against r²SCAN+rVV10": {"on_each_member's_sign": {"agree": 0, "disagree": 5}, "on_each_pair's_order": {"agree": 10, "disagree": 0}, "mean_difference": -2.08, "mean_absolute_difference_as_percent_of_the_mean_size": 157.5, "mean_absolute_difference_in_changes_between_members_as_percent_of_their_mean_size": 11.5}, "ωB97M-V on a cluster against r²SCAN+rVV10": {"on_each_member's_sign": {"agree": 3, "disagree": 0}, "on_each_pair's_order": {"agree": 3, "disagree": 0}, "mean_difference": 0.147, "mean_absolute_difference_as_percent_of_the_mean_size": 10.1, "mean_absolute_difference_in_changes_between_members_as_percent_of_their_mean_size": 3.2}}}]}